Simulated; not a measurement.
{"formula": "Ca2FeTaO6", "space_group": "P2_1/m", "property": "band gap", "method": {"name": "HSE06, without phonons or spin–orbit coupling, but for the values that name the coupling", "program": "dft", "known_error": "In our tests on 44 magnetic insulators of 3d metals, HSE06 missed the measured gap, mostly an edge of absorption, by 0.7 eV on average, and was usually too wide."}, "notes": ["Whether the gap is direct is judged in the zone of the magnetic cell, which is twice as large as the crystal's primitive cell and folds its bands.", "Excitations within a partly filled d shell can absorb light far below this gap.", "That is with the moments along c, and is only an estimate, since a magnet's band edges may be other states in the two methods.", "The remaining notes are on the crystal's structure and ground state.", "r²SCAN+U can choose the wrong magnetic order, or give one to a crystal that really has none."], "structure": {"cell": {"a": 5.433, "b": 7.72, "c": 5.597, "beta": 90.21}, "sites": [["Ca", "2e", 0.0126, 0.25, 0.4364], ["Ca", "2e", 0.493, 0.25, 0.9589], ["Fe", "2a", 0, 0, 0], ["Ta", "2d", 0.5, 0, 0.5], ["O", "2e", 0.5922, 0.25, 0.5283], ["O", "2e", 0.9132, 0.25, 0.0272], ["O", "4f", 0.2084, 0.0456, 0.6972], ["O", "4f", 0.3042, 0.0476, 0.2104]], "relaxed_in": "r²SCAN+U (U = 2.5 eV on Fe)", "starting_structure": "a calculated one from the Materials Project"}, "values": {"band_gap_eV": 3.44, "gap_type": "indirect", "least_direct_gap_eV": 3.51, "band_gap_with_spin_orbit_eV": 3.43, "sizes_of_the_largest_moments_within_atomic_spheres_μB": {"Fe": 4.02}}, "ground_state": {"method": "r²SCAN+U", "program": "dft", "energy_above_hull_meV_per_atom": 16, "band_gap_eV": 2.48, "band_gap_with_spin_orbit_eV": 2.48, "magnetic_order": "antiferromagnetic"}, "notes_on_the_results": {"notes": ["The gap with spin–orbit coupling is HSE06's, less the 0.01 eV that the coupling takes from the gap in r²SCAN+U on this structure.", "The remaining notes are on the crystal's structure and ground state.", "The crystal lies 16 meV per atom above another structure of this formula, one built by analogy with a form of Sr₂FeTaO₆, in space group P2_1/c."]}, "run_times": {"this_property": ["HSE06 single point with band energies (40 atoms, 16 k-points, bands at 4 k-points, spin-polarised): 73 s on 32 vCPUs (Intel Xeon)."]}}